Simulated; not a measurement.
{"property": "binding energies and charge levels of a defect pair", "host": "α-quartz SiO₂", "formula": "SiO2", "space_group": "P3_221", "defect": "Zr on a site of Si next to an interstitial H", "symbol": "Zr_Si–H_i", "method": "The defects' values and the gaps are calculated by DFT, and not measured. The main ones are the hybrid HSE06's, with PBE0's and r²SCAN's beside them where those were obtained. The program is the DFT code, a plane-wave PAW code, at 420 eV, with one mean-value k-point in each supercell. In every functional the cell is held at r²SCAN's lattice, and the host's sites and the distances between them are r²SCAN's. At each charge r²SCAN relaxed many starts in the small cell (sites, bonds made or broken, spins and random moves), and the best of those in the main cell. HSE06 then relaxed the best few at the charges that might be stable, with further starts where a carrier might settle on one atom. PBE0, whose gap is wider, relaxed HSE06's lowest states again. Charged cells have Kumagai and Oba's correction (Phys. Rev. B 89, 195205), by our own code, with the static permittivity. Band edges are the perfect crystal's in the same functional, a hybrid's from a coarse mesh plus r²SCAN's change to a fine one, and they aren't shifted to the measured gap. As a check of the size, r²SCAN's lowest structures were relaxed again in the large cell. There is no spin–orbit coupling, dispersion term or vibrational energy. Each run's spin is collinear and fixed. Open shells with no net spin were tried only on dangling bonds in a covalent crystal, or where some moments had turned over by themselves. Holes on separate anions were mostly tried only with parallel spins, so their net spin is undecided.", "known_error": "Against 60 measured levels of pairs, most of them in Si and none a deep one in an oxide, this method's HSE06 missed by 0.09 eV on average and by at most 0.42, so close levels or spins may be in the wrong order, and 14 of the 60 came out metastable or at or beyond a band's edge. Against 18 measured binding energies HSE06 missed by 0.21 eV on average and by at most 0.74, nearly always binding too strongly. Other functionals' values weren't checked against measurements. Levels in wide-gap oxides and nitrides are probably less sure, since they move with the share of exact exchange. The large cell moved about 95% of r²SCAN's levels and bindings by 0.09 eV or less, though it tends to move a layered host's further. Searching 61 defects again, with three times the random moves, found a lower state in HSE06 for 5 of them, by 0.2 to 0.5 eV, and at 7 of 183 stable charges.", "definitions": "The two parts are nearest neighbours of their kinds of site, and an interstitial lies beside its partner or on an atom beside it. A binding energy is the separate parts' energy less the pair's, so it's positive where they attract. At a fixed charge the parts share it in the cheapest way that their counted states allow, which may leave a hole (h⁺) or an electron (e⁻) to the crystal. At a given Fermi level each has its own stable charge, and electrons come and go at that level. A neutral defect is the lowest of its neutral state and its charged ones with their carriers given to the crystal, at the band's edge or self-trapped. Each charge has the lowest sites, shape and spin that were found for it, so a level may join states on unlike sites. Levels are thermodynamic. Stable charges, structures and unlabelled values are HSE06's. A level at or just beyond an edge is of a localised state, and may lie inside the real gap, above all where HSE06's is too narrow. Another functional's values are for the same charges, from its own valence band, and may lie outside its own gap. They're left out where no such state was obtained in it, or its lowest isn't counted. A state isn't counted if a carrier has over 30% of its weight spread on the far half of the atoms, so shallow, hydrogen-like levels are missing, and such a donor or acceptor shows as charged across the gap. Nor is one in which the host breaks down at an extreme charge, by joining its anions with more holes than the parts bring or by further atoms leaving their sites, though most that have a milder charge's shape do count, as do most pairs with v_O at +2. Such states weren't searched in full. A state's energy is its cell's less the perfect cell's, with its electrons exchanged at the valence band's top and no reservoir for its atoms. Its nearest atoms are in Å from its middle. An atom's moment is the spin in its share of the cell, which can be a neighbour's dangling bond's. A small v is a vacancy.", "band_gap_eV": {"HSE06": 7.78, "PBE0": 8.55, "r2SCAN": 6.6}, "binding_energies": {"at_fixed_charge": [{"reaction": "Zr_Si(0) + H_i(+1) → Zr_Si–H_i(+1)", "binding_eV": {"HSE06": 0.36, "PBE0": 0.35, "r2SCAN": 0.37, "r2SCAN_in_the_large_cell": 0.38}}, {"reaction": "Zr_Si(0) + H_i(-1) → Zr_Si–H_i(-1)", "binding_eV": {"HSE06": 0.78, "PBE0": 0.78, "r2SCAN": 0.78, "r2SCAN_in_the_large_cell": 0.78}}], "by_fermi_level_in_HSE06": [{"fermi_level": "the valence band's top", "reaction": "Zr_Si(0) + H_i(+1) → Zr_Si–H_i(+1)", "binding_eV": {"HSE06": 0.36}}, {"fermi_level": "mid-gap", "reaction": "Zr_Si(0) + H_i(+1) → Zr_Si–H_i(+1)", "binding_eV": {"HSE06": 0.36}}, {"fermi_level": "the conduction band's bottom", "reaction": "Zr_Si(-1) + H_i(-1) → Zr_Si–H_i(-1) + e⁻", "binding_eV": {"HSE06": 0.5}}], "between_neutral_defects_in_HSE06": {"binding_eV": {"HSE06": 0.32}, "with_their_carriers_in_the_crystal": []}}, "stable_charges_in_HSE06": [1, -1], "charge_transition_levels": [{"transition": "(+1/-1)", "above_valence_band_eV": {"HSE06": 4.91, "PBE0": 5.31, "r2SCAN": 4.0, "r2SCAN_in_the_large_cell": 4.01}, "below_conduction_band_in_HSE06_eV": 2.87}], "levels_of_metastable_charges_between": [{"transition": "(+1/0)", "above_valence_band_eV": {"HSE06": 5.6, "r2SCAN": 4.68}, "below_conduction_band_in_HSE06_eV": 2.18}, {"transition": "(0/-1)", "above_valence_band_eV": {"HSE06": 4.22, "r2SCAN": 3.31}, "below_conduction_band_in_HSE06_eV": 3.56}], "parts_alone": {"Zr_Si": {"stable_charges_in_HSE06": [0, -1], "charge_transition_levels": [{"transition": "(0/-1)", "above_valence_band_eV": {"HSE06": 7.5, "PBE0": 7.9, "r2SCAN": 6.55, "r2SCAN_in_the_large_cell": 6.57}, "below_conduction_band_in_HSE06_eV": 0.28}]}, "H_i": {"stable_charges_in_HSE06": [1, -1], "charge_transition_levels": [{"transition": "(+1/-1)", "above_valence_band_eV": {"HSE06": 5.12, "PBE0": 5.52, "r2SCAN": 4.2, "r2SCAN_in_the_large_cell": 4.21}, "below_conduction_band_in_HSE06_eV": 2.66}], "levels_of_metastable_charges_between": [{"transition": "(+1/0)", "above_valence_band_eV": {"HSE06": 5.57, "PBE0": 5.96, "r2SCAN": 4.54, "r2SCAN_in_the_large_cell": 4.53}, "below_conduction_band_in_HSE06_eV": 2.21}, {"transition": "(0/-1)", "above_valence_band_eV": {"HSE06": 4.68, "PBE0": 5.08, "r2SCAN": 3.87, "r2SCAN_in_the_large_cell": 3.89}, "below_conduction_band_in_HSE06_eV": 3.11}]}}, "states": [{"method": "HSE06", "charge": 1, "stable_for_fermi_levels_eV": [0.0, 4.91], "net_spin_μB": 0, "structure": "One Zr lies on a 4-fold site of Si, with 4 O at 1.89 to 2.12 Å. One H lies between the sites, with 1 O at 0.98 Å. Those two atoms are 2.70 Å apart.", "energy_eV": {"HSE06": -3569.23}, "of_which_Kumagai_Oba_correction_eV": 0.51, "nearest_atoms": ["Zr -1.22 0.05 -0.57", "H 1.22 -0.05 0.57", "O 0.38 -0.54 0.70", "O -2.24 1.38 0.29", "O -2.28 -1.39 -1.21", "O -0.09 0.72 -1.94", "O 2.84 1.01 0.24"], "next_state_found": {"method": "HSE06", "higher_by_eV": {"HSE06": 0.02}, "net_spin_μB": 0, "structure": "One Zr lies on a 4-fold site of Si, with 4 O at 1.89 to 2.12 Å. One H lies between the sites, with 1 O at 0.98 Å. Those two atoms are 2.75 Å apart."}}, {"method": "HSE06", "charge": 0, "stable_for_fermi_levels_eV": null, "net_spin_μB": 1, "structure": "One Zr lies 0.31 Å from a 4-fold site of Si, with 4 O at 1.94 to 2.20 Å. One H lies between the sites, with 1 O at 0.98 Å. Those two atoms are 2.86 Å apart. Its largest moments, in μB, are 0.58 on Zr.", "energy_eV": {"HSE06": -3563.628}, "of_which_Kumagai_Oba_correction_eV": 0}, {"method": "HSE06", "charge": -1, "stable_for_fermi_levels_eV": [4.91, 7.78], "net_spin_μB": 0, "structure": "One Zr lies on a 4-fold site of Si, with 1 H at 1.92 Å and 4 O at 1.95 to 1.99 Å. One H lies between the sites, with 1 Si at 1.75 Å and 1 Zr at 1.92 Å. Those two atoms are 1.92 Å apart.", "energy_eV": {"HSE06": -3559.404}, "of_which_Kumagai_Oba_correction_eV": 0.218, "nearest_atoms": ["Zr 0.00 0.88 -0.38", "H 0.00 -0.88 0.38", "Si 1.52 -0.91 1.24", "O -1.12 2.31 0.35", "O 1.09 1.61 -1.86", "O 1.50 0.68 0.91", "O -1.33 -0.12 -1.48", "O 1.78 -2.06 0.08"], "next_state_found": {"method": "HSE06", "higher_by_eV": {"HSE06": 0.05}, "net_spin_μB": 0, "structure": "One Zr lies on a 4-fold site of Si, with 1 H at 1.94 Å and 4 O at 1.96 to 1.98 Å. One H lies between the sites, with 1 Si at 1.71 Å and 1 Zr at 1.94 Å. Those two atoms are 1.94 Å apart."}}, {"method": "HSE06", "charge": -2, "stable_for_fermi_levels_eV": null, "net_spin_μB": 1, "structure": "One Zr lies on a 4-fold site of Si, with 1 H at 1.98 Å and 4 O at 2.01 to 2.05 Å. One H lies between the sites, with 1 Si at 1.72 Å and 1 Zr at 1.98 Å. Those two atoms are 1.98 Å apart. Its largest moments, in μB, are 0.41 on Zr.", "energy_eV": {"HSE06": -3550.651}, "of_which_Kumagai_Oba_correction_eV": 1.109}], "search": {"charges_tried": [-3, -2, -1, 0, 1], "r2SCAN_relaxations_in_the_small_cell": 327, "r2SCAN_relaxations_in_the_main_cell": 45, "HSE06_relaxations": 20}, "host_crystal": {"lattice": "relaxed in r²SCAN", "primitive_cell_Å": ["4.9208 0.0000 0.0000", "-2.4604 4.2615 0.0000", "0.0000 0.0000 5.4165"], "atoms_Å": ["Si 2.3079 0.0000 3.6110", "Si -1.1539 1.9987 1.8055", "Si 1.3064 2.2628 0.0000", "O -1.0889 3.1153 2.9720", "O 0.3069 1.7608 1.1665", "O 0.7820 3.6469 4.7775", "O 3.2424 0.6146 2.4444", "O 1.3715 1.1462 4.2499", "O 2.7673 2.5007 0.6389"], "static_permittivity_in_r2SCAN_xx_yy_zz": [4.4, 4.4, 4.6], "supercells": {"small": {"atoms": 72, "nearest_image_Å": 10.1}, "main": {"atoms": 144, "nearest_image_Å": 13, "matrix": [[-2, 1, 0], [-2, -3, 0], [2, 1, 2]], "k_point": [0.23, -0.23, -0.25]}, "large": {"atoms": 288, "nearest_image_Å": 16.9}}}, "notes_on_the_results": {"notes_with_values_in_HSE06_unless_they_name_another_method": ["Zr_Si(-2) has a state in which atoms of the host have left their sites to take the further electrons, which isn't counted. It would lie under the more positive charges for a Fermi level above 7.19 eV."]}, "run_times": ["search of many r²SCAN relaxations, four at a time, in the small cell, 8 runs (72 to 73 atoms): 691 to 1,744 s each on 16 vCPUs (AMD EPYC, Intel Xeon).", "r²SCAN relaxation, in the main cell, 46 runs: 29 to 162 s each on 8 vCPUs (AMD EPYC, Intel Xeon).", "HSE06 band edges, in the primitive cell (9 atoms): 14 s on 32 vCPUs (AMD EPYC).", "r²SCAN band edges, in the primitive cell, 2 runs (9 atoms): 5 to 16 s each on 32 vCPUs (AMD EPYC).", "HSE06 relaxation, in the main cell, 21 runs: 5 to 13 s each on one H100.", "r²SCAN relaxation, in the large cell: 27 s on 32 vCPUs (AMD EPYC).", "r²SCAN relaxation, in the large cell, 2 runs: 6 s each on one H100.", "PBE0 relaxation, in the main cell, 3 runs: 5 to 6 s each on one H100.", "PBE0 band edges, in the primitive cell (9 atoms): 12 s on 32 vCPUs (AMD EPYC)."]}